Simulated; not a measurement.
{"material": "Cmcm ScSi(001) on Imm2 Cu₂GeTe₃(010)", "family": "joints between two conductors", "design": {"substrate": "Cu2GeTe3", "film": "ScSi", "fit": 1}, "method": "One abrupt interface between two stoichiometric slabs in vacuum, at 0 K, with the film strained to the substrate. Indices are on the axes of each space group's standard setting. Each crystal was relaxed beforehand in r²SCAN+rVV10 in VASP. The learned potential PET-MAD ranked its faces and endings, and with D3 chose the arrangement, and but for magnetic metals and some other magnets set the film's thinning and inner displacements and each slab's far face, which DFT holds as they are. r²SCAN+rVV10 in our DFT code (PAW, 480 eV, dipole correction) relaxed up to 6 Å on each side of the interface, and the same atoms of each slab alone, for up to three pairs of endings. The values are those of the pair with the highest work of separation less the cost of its two cuts, which is the potential's less what the bare slabs gain in DFT.", "check_against_measurements": {"summary": "The works were compared with published values for 30 pairs. The 6 pairs of solid elements, whose values rest on estimated surface energies, were 0.27 J/m² off (root mean square), but the 24 of a metal on a carbide, nitride or boride, mostly measured as liquid drops and then raised by 28% (the median by which the solid metals' calculated surface energies exceed their liquids' measured surface tensions), were 1.3 J/m² too high on average, and their differences hardly beat predicting none (1.15 against 1.26 J/m²). The work functions of 41 faces, nearly all of elements, were 0.31 eV off, and 0.11 eV too low on average. Works between other compounds, and the distance, are unchecked. About a fifth of the library was added after this comparison: most of its magnets, ordered alloys and semimetals, every crystal of over 24 atoms, and those with Pr, Nd or a noble gas.", "properties": {"work of separation": {"bar": "missed, with an error in a change of 1.18 J/m², against a bar of 0.45 and 1.44 for predicting no change", "least_change_taken_as_resolved": "1.45 J/m²"}, "contact potential": {"bar": "missed, with an error in a change of 0.41 eV, against a bar of 0.30 and 0.82 for predicting no change", "least_change_taken_as_resolved": "0.45 eV"}}}, "warnings": ["Nothing tests how far the two crystals would react in time, or whether this interface could be grown. Other faces, endings or oxygen contents can give very different values."], "caution": "Some of these results are doubtful; see the notes after them.", "substrate": {"formula": "Cu2GeTe3", "space_group": "Imm2", "lattice_lengths_A": [4.28, 12.592, 5.886], "face": "(010)", "cells_in_the_ending": 1, "outer_planes_before_relaxing": "CuTe, GeTe at 2.2 Å", "on_the_relaxed_bare_face": "each element's outermost atom lies at a depth of 0.0 Å for Te, 0.7 Å for Cu and 2.2 Å for Ge", "bare_work_function_eV": 4.67}, "film": {"formula": "ScSi", "space_group": "Cmcm", "lattice_lengths_A": [3.986, 9.885, 3.663], "face": "(001)", "cells_in_the_ending": 1, "outer_planes_before_relaxing": "ScSi, ScSi at 1.8 Å", "on_the_relaxed_bare_face": "each element's outermost atom lies at a depth of 0.0 Å for Si and 0.1 Å for Sc", "note": "The lattice lengths are the unstrained crystal's, and the bare levels the strained film's.", "bare_work_function_eV": 3.63}, "fit": "8 cells of ScSi(001) on 6 of Cu₂GeTe₃(010), with [1-10] along [20-1], in 151.2 Å² and 184 atoms; the film is strained by −1.1% and −3.0% in the plane and +1.5% along its normal", "values": {"work_of_separation_J_per_m2": 1.32, "shortest_distance_across_A": 2.23, "contact_potential_eV": -1.04}, "standard_errors": {}, "definitions": {"work_of_separation_J_per_m2": "The energy to part the interface into two relaxed slabs, with the film still strained.", "shortest_distance_across_A": "The shortest distance between an atom of the substrate and one of the film.", "contact_potential_eV": "The film's work function less the substrate's, on the bare faces that join."}, "search": ["the learned potential PET-MAD, with D3's dispersion, relaxed 32 placings, and has a work of separation of 1.49 J/m² for this one", "Cu₂GeTe₃ ends, before relaxing and in one cell of its face, in CuTe, GeTe at 2.2 Å", "ScSi ends, before relaxing and in one cell of its face, in ScSi, ScSi at 1.8 Å"], "other_endings": [], "bonding": "shortest distance across 2.23 Å (Si–Cu, the film's atom first); contacts within 1.17 times their covalent radii and 0.7 Å of both atoms' shortest: Si–Cu 5.3 per nm² at 2.23–2.37 Å, Si–Te 2.0 per nm² at 2.59–2.73 Å, Sc–Te 7.9 per nm² at 2.79–3.27 Å, Sc–Cu 4.6 per nm² at 2.80–2.97 Å", "structure": {"cell_A": [[8.56, 5.886, 0.0], [-8.56, 11.772, 0.0], [0.0, 0.0, 38.4]], "symbols": "Te Cu Ge Te Cu Te Te Cu Ge Te Cu Te Te Cu Ge Te Cu Te Te Cu Ge Te Cu Te Te Cu Ge Te Cu Te Te Cu Ge Te Cu Te Te Cu Ge Te Cu Te Te Cu Ge Te Cu Te Te Cu Ge Te Cu Te Te Cu Ge Te Cu Te Te Cu Ge Te Cu Te Te Cu Ge Te Cu Te Sc Si Sc Si Sc Si Sc Si Sc Si Sc Si Sc Si Sc Si Sc Si Sc Si Sc Si Sc Si Sc Si Sc Si Sc Si Sc Si Sc Si Sc Si Sc Si Sc Si Sc Si Sc Si Sc Si Sc Si Sc Si Sc Si Sc Si Sc Si Sc Si Sc Si Sc Si Sc Si Sc Si Sc Si Sc Si Sc Si Sc Si Sc Si Sc Si Sc Si Sc Si Sc Si Sc Si Sc Si Sc Si Sc Si Sc Si Sc Si Sc Si Sc Si Sc Si Sc Si Sc Si Sc Si Sc Si Sc Si", "substrate_atoms": 72, "positions_from_the_learned_potential_A": [[-2.15, 10.25, 7.2], [4.27, 11.37, 7.88], [-2.14, 9.02, 9.46], [-4.28, 7.38, 9.5], [-4.28, 5.9, 11.58], [-2.14, 10.42, 11.66], [-4.34, 7.47, 13.55], [-2.11, 8.65, 13.48], [-4.18, 5.88, 15.6], [-2.33, 10.08, 15.56], [-4.19, 9.99, 17.74], [-0.22, 8.96, 18.08], [-2.15, 16.14, 7.2], [-4.28, 11.37, 7.88], [-2.14, 14.9, 9.46], [-4.28, 13.27, 9.5], [-4.28, 11.79, 11.58], [6.42, 4.54, 11.66], [-4.3, 13.46, 13.49], [-2.11, 14.72, 13.65], [-4.13, 11.94, 15.55], [6.27, 4.5, 15.73], [-2.97, 15.5, 18.0], [0.69, 14.2, 18.03], [2.13, 4.37, 7.2], [-0.0, 17.26, 7.88], [2.14, 3.13, 9.46], [-0.0, 1.5, 9.5], [0.0, 0.02, 11.58], [2.14, 4.54, 11.66], [0.07, 1.43, 13.73], [2.09, 2.97, 13.66], [-0.05, 0.31, 16.16], [2.16, 4.42, 15.77], [3.16, 3.78, 19.21], [-2.96, 12.81, 17.82], [2.13, 10.25, 7.2], [-0.0, 5.49, 7.88], [2.14, 9.02, 9.46], [-0.0, 7.38, 9.5], [0.0, 5.9, 11.58], [2.14, 10.42, 11.66], [0.05, 7.36, 13.7], [2.11, 8.85, 13.68], [0.05, 6.22, 16.13], [2.15, 10.37, 15.78], [3.62, 10.45, 17.97], [4.07, 7.7, 17.75], [-6.43, 10.25, 7.2], [-0.0, 11.37, 7.88], [-6.42, 9.02, 9.46], [-0.0, 13.27, 9.5], [0.0, 11.79, 11.58], [-6.42, 10.42, 11.66], [-0.01, 13.31, 13.72], [2.1, 14.77, 13.76], [-0.2, 11.96, 16.04], [-6.27, 10.4, 15.92], [-6.49, 10.29, 19.1], [-3.81, 7.23, 17.84], [-2.15, 4.37, 7.2], [4.27, 5.49, 7.88], [-2.14, 3.13, 9.46], [4.28, 7.38, 9.5], [4.28, 5.9, 11.58], [-2.14, 4.54, 11.66], [4.28, 7.56, 13.5], [-2.03, 2.85, 13.58], [4.15, 6.1, 15.61], [-1.95, 4.34, 15.68], [-2.4, 3.41, 17.97], [1.74, 1.98, 17.98], [-0.57, 15.72, 31.1], [-7.56, 12.26, 31.2], [-6.36, 10.54, 29.29], [0.71, 14.13, 29.28], [-0.56, 15.74, 27.42], [-7.64, 12.13, 27.42], [-6.37, 10.53, 25.59], [0.71, 14.13, 25.59], [-0.56, 15.73, 23.74], [-7.65, 12.12, 23.73], [-6.37, 10.49, 21.91], [0.73, 14.11, 21.89], [-0.64, 15.71, 20.07], [-7.72, 12.13, 19.99], [-1.64, 10.57, 31.1], [-0.07, 12.99, 31.2], [1.13, 11.27, 29.29], [-0.36, 8.98, 29.28], [-1.63, 10.59, 27.42], [-0.15, 12.86, 27.42], [1.12, 11.26, 25.59], [-0.36, 8.98, 25.59], [-1.64, 10.59, 23.74], [-0.15, 12.85, 23.74], [1.12, 11.24, 21.93], [-0.34, 8.98, 21.86], [-1.76, 10.6, 19.86], [-0.18, 12.85, 20.11], [-4.85, 12.77, 31.1], [-3.28, 15.2, 31.2], [-2.08, 13.48, 29.29], [-3.57, 11.19, 29.28], [-4.84, 12.79, 27.42], [-3.36, 15.07, 27.42], [-2.09, 13.47, 25.59], [-3.57, 11.19, 25.59], [-4.85, 12.78, 23.75], [-3.37, 15.05, 23.77], [-2.11, 13.45, 21.95], [-3.59, 11.18, 21.85], [-4.86, 12.7, 19.93], [-3.34, 15.03, 20.14], [2.64, 13.51, 31.1], [-4.35, 10.05, 31.2], [-3.15, 8.33, 29.29], [3.92, 11.93, 29.28], [2.65, 13.53, 27.42], [-4.43, 9.92, 27.42], [-3.16, 8.32, 25.59], [3.92, 11.92, 25.59], [2.66, 13.52, 23.76], [-4.44, 9.91, 23.75], [-3.16, 8.31, 21.91], [3.94, 11.9, 21.89], [2.68, 13.37, 19.93], [-4.4, 9.83, 20.05], [1.57, 8.36, 31.1], [3.14, 10.79, 31.2], [4.34, 9.06, 29.29], [2.85, 6.78, 29.28], [1.58, 8.38, 27.42], [3.06, 10.65, 27.42], [4.33, 9.06, 25.59], [2.85, 6.77, 25.59], [1.59, 8.36, 23.76], [3.05, 10.64, 23.77], [4.32, 9.01, 21.98], [2.87, 6.71, 21.9], [1.74, 8.26, 19.95], [3.04, 10.6, 20.17], [-2.71, 5.42, 31.1], [-1.14, 7.84, 31.2], [0.06, 6.12, 29.29], [-1.43, 3.83, 29.28], [-2.7, 5.44, 27.42], [-1.22, 7.71, 27.42], [0.05, 6.11, 25.59], [-1.43, 3.83, 25.59], [-2.7, 5.45, 23.78], [-1.21, 7.72, 23.73], [0.05, 6.1, 21.91], [-1.48, 3.87, 21.92], [-2.8, 5.39, 19.93], [-1.22, 7.71, 20.08], [4.78, 6.15, 31.1], [6.35, 8.58, 31.2], [7.55, 6.86, 29.29], [6.06, 4.57, 29.28], [4.79, 6.17, 27.42], [6.27, 8.45, 27.42], [7.54, 6.85, 25.59], [6.06, 4.57, 25.59], [4.79, 6.17, 23.79], [6.27, 8.44, 23.77], [7.51, 6.85, 21.88], [6.03, 4.59, 21.94], [4.76, 6.07, 19.99], [6.26, 8.51, 20.09], [0.5, 3.21, 31.1], [2.07, 5.64, 31.2], [3.27, 3.91, 29.29], [1.78, 1.63, 29.28], [0.51, 3.23, 27.42], [1.99, 5.5, 27.42], [3.26, 3.9, 25.59], [1.78, 1.62, 25.59], [0.5, 3.21, 23.75], [1.97, 5.49, 23.78], [3.22, 3.87, 21.99], [1.76, 1.59, 21.85], [0.4, 3.28, 20.07], [1.95, 5.53, 20.07]], "relaxed_positions_A": [[-2.15, 10.25, 7.2], [4.27, 11.37, 7.88], [-2.14, 9.02, 9.46], [-4.28, 7.38, 9.5], [-4.28, 5.9, 11.58], [-2.14, 10.42, 11.66], [-4.29, 7.47, 13.53], [-2.09, 8.68, 13.49], [-4.15, 5.86, 15.58], [-2.33, 10.13, 15.56], [-4.17, 10.0, 17.74], [-0.2, 9.01, 18.1], [-2.15, 16.14, 7.2], [-4.28, 11.37, 7.88], [-2.14, 14.9, 9.46], [-4.28, 13.27, 9.5], [-4.28, 11.79, 11.58], [6.42, 4.54, 11.66], [-4.28, 13.47, 13.47], [-2.1, 14.72, 13.64], [-4.14, 11.99, 15.57], [6.29, 4.5, 15.7], [-2.89, 15.53, 18.0], [0.72, 14.21, 18.02], [2.13, 4.37, 7.2], [-0.0, 17.26, 7.88], [2.14, 3.13, 9.46], [-0.0, 1.5, 9.5], [0.0, 0.02, 11.58], [2.14, 4.54, 11.66], [0.08, 1.45, 13.7], [2.11, 2.98, 13.66], [-0.03, 0.3, 16.12], [2.17, 4.43, 15.76], [3.14, 3.77, 19.19], [-2.94, 12.87, 17.84], [2.13, 10.25, 7.2], [-0.0, 5.49, 7.88], [2.14, 9.02, 9.46], [-0.0, 7.38, 9.5], [0.0, 5.9, 11.58], [2.14, 10.42, 11.66], [0.06, 7.36, 13.68], [2.12, 8.85, 13.66], [0.06, 6.23, 16.13], [2.12, 10.39, 15.76], [3.56, 10.66, 17.98], [4.06, 7.79, 17.76], [-6.43, 10.25, 7.2], [-0.0, 11.37, 7.88], [-6.42, 9.02, 9.46], [-0.0, 13.27, 9.5], [0.0, 11.79, 11.58], [-6.42, 10.42, 11.66], [0.0, 13.31, 13.7], [2.13, 14.74, 13.73], [-0.19, 11.99, 16.03], [-6.26, 10.39, 15.87], [-6.49, 10.31, 19.12], [-3.72, 7.23, 17.82], [-2.15, 4.37, 7.2], [4.27, 5.49, 7.88], [-2.14, 3.13, 9.46], [4.28, 7.38, 9.5], [4.28, 5.9, 11.58], [-2.14, 4.54, 11.66], [4.29, 7.55, 13.49], [-2.03, 2.85, 13.56], [4.17, 6.14, 15.65], [-1.9, 4.32, 15.66], [-2.33, 3.38, 17.96], [1.72, 1.95, 17.99], [-0.57, 15.71, 31.15], [-7.56, 12.25, 31.25], [-6.37, 10.53, 29.35], [0.7, 14.12, 29.34], [-0.56, 15.73, 27.48], [-7.65, 12.12, 27.48], [-6.38, 10.52, 25.64], [0.71, 14.12, 25.64], [-0.59, 15.7, 23.76], [-7.68, 12.09, 23.76], [-6.38, 10.48, 21.94], [0.71, 14.09, 21.9], [-0.67, 15.69, 20.07], [-7.75, 12.12, 20.0], [-1.64, 10.56, 31.15], [-0.07, 12.98, 31.25], [1.12, 11.26, 29.35], [-0.36, 8.97, 29.34], [-1.63, 10.58, 27.48], [-0.16, 12.85, 27.48], [1.11, 11.25, 25.64], [-0.36, 8.97, 25.64], [-1.66, 10.55, 23.76], [-0.17, 12.82, 23.77], [1.11, 11.22, 21.95], [-0.37, 8.95, 21.87], [-1.79, 10.59, 19.87], [-0.16, 12.8, 20.09], [-4.85, 12.77, 31.15], [-3.28, 15.19, 31.25], [-2.09, 13.47, 29.35], [-3.57, 11.18, 29.34], [-4.84, 12.79, 27.48], [-3.37, 15.06, 27.48], [-2.1, 13.46, 25.64], [-3.57, 11.18, 25.64], [-4.87, 12.75, 23.77], [-3.39, 15.02, 23.8], [-2.12, 13.44, 21.94], [-3.61, 11.15, 21.85], [-4.89, 12.67, 19.94], [-3.35, 15.02, 20.13], [2.63, 13.5, 31.15], [-4.35, 10.04, 31.25], [-3.16, 8.32, 29.35], [3.91, 11.92, 29.34], [2.65, 13.52, 27.48], [-4.44, 9.91, 27.48], [-3.17, 8.31, 25.64], [3.92, 11.91, 25.64], [2.63, 13.49, 23.8], [-4.45, 9.87, 23.78], [-3.18, 8.28, 21.92], [3.92, 11.87, 21.91], [2.68, 13.3, 19.91], [-4.42, 9.8, 20.05], [1.56, 8.35, 31.15], [3.14, 10.78, 31.25], [4.33, 9.05, 29.35], [2.84, 6.77, 29.34], [1.58, 8.37, 27.48], [3.05, 10.65, 27.48], [4.32, 9.05, 25.64], [2.85, 6.76, 25.64], [1.56, 8.33, 23.79], [3.04, 10.61, 23.81], [4.32, 8.99, 22.01], [2.84, 6.68, 21.91], [1.72, 8.2, 19.96], [3.04, 10.55, 20.18], [-2.71, 5.41, 31.15], [-1.14, 7.83, 31.25], [0.05, 6.11, 29.35], [-1.43, 3.82, 29.34], [-2.7, 5.43, 27.48], [-1.23, 7.7, 27.48], [0.04, 6.1, 25.64], [-1.43, 3.82, 25.64], [-2.72, 5.41, 23.81], [-1.23, 7.69, 23.75], [0.04, 6.08, 21.93], [-1.49, 3.84, 21.93], [-2.8, 5.37, 19.97], [-1.22, 7.67, 20.06], [4.77, 6.14, 31.15], [6.35, 8.57, 31.25], [7.54, 6.85, 29.35], [6.05, 4.56, 29.34], [4.79, 6.16, 27.48], [6.26, 8.44, 27.48], [7.53, 6.84, 25.64], [6.06, 4.56, 25.64], [4.76, 6.14, 23.81], [6.25, 8.4, 23.8], [7.49, 6.84, 21.9], [6.02, 4.57, 21.93], [4.74, 6.05, 20.0], [6.24, 8.48, 20.1], [0.5, 3.2, 31.15], [2.07, 5.63, 31.25], [3.26, 3.9, 29.35], [1.78, 1.62, 29.34], [0.51, 3.22, 27.48], [1.98, 5.5, 27.48], [3.25, 3.9, 25.64], [1.78, 1.61, 25.64], [0.48, 3.18, 23.79], [1.95, 5.45, 23.81], [3.23, 3.85, 21.98], [1.73, 1.57, 21.88], [0.37, 3.24, 20.08], [1.93, 5.51, 20.07]], "largest_force_eV_per_A": 0.061}, "notes_on_the_results": {"warnings": ["The joined cell has rearranged, moving an atom of Cu in Cu₂GeTe₃ by 2.4 Å, and another search could end elsewhere.", "The crystals have begun to react or mix, and the values include that. These atoms have lost at least half of their shortest bonds to their own crystal, and are bonded to the other: 1 Te of Cu₂GeTe₃ (from Cu to Si) and 1 Cu of Cu₂GeTe₃ (from Te to Si)."]}, "run_times": ["structure search with the learned potential PET-MAD and D3 (184 atoms): 462 s on 16 vCPUs (AMD EPYC).", "r²SCAN+rVV10 relaxation of a slab in our DFT code, 3 runs (72 to 184 atoms): 121 to 560 s each on 16 vCPUs (Intel Xeon).", "r²SCAN+rVV10 single point of a slab in our DFT code, 3 runs (72 to 184 atoms): 52 to 579 s each on 16 vCPUs (Intel Xeon)."]}